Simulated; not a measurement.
{"formula": "Cs3CoCl7", "space_group": "P2_1/c", "property": "refractive index and optical absorption", "method": {"name": "r²SCAN+U+rVV10 by independent particles, moved to HSE06's gap, without excitons, local fields, phonons or spin–orbit coupling", "program": "dft", "known_error": "We have no test on magnets, and in our tests on 54 other crystals with direct gaps over 1.2 eV, it missed the refractive index measured below the gap by 3% on average."}, "notes": ["HSE06 can hold up moments and open a false gap in a compound that is really a metal, as many with one d electron or a mixed valence are.", "The onsets share the error of HSE06's gap. In our tests on 44 magnetic insulators of 3d metals, HSE06 missed the measured gap, mostly an edge of absorption, by 0.7 eV on average, and was usually too wide.", "Coordinates of k are in the reciprocal axes of the conventional cell.", "The remaining notes are on the crystal's structure and ground state.", "In our tests on five chlorides and bromides, the gap in r²SCAN with a U was up to 1.5 eV too narrow.", "r²SCAN+U+rVV10 can choose the wrong magnetic order, or give one to a crystal that really has none.", "With a U, an order of the d orbitals can distort a crystal far more than it really does."], "caution": "Some of these results are doubtful; see the notes after them.", "values": {"refractive_index_at_long_wavelengths": 2.15, "electronic_permittivity": 4.62, "refractive_index_at_589_nm": 2.66, "refractive_index_at_589_nm_by_polarisation": {"nearly perpendicular to the bc plane": 1.94, "at 5° from c": 2.48, "along b": 3.37}, "birefringence_at_long_wavelengths": 0.158, "birefringence_at_589_nm": 1.43, "abbe_number": null, "onset_of_direct_absorption_at_1_per_μm_eV": 1.3, "onset_above_band_gap_eV": 0.09, "onset_of_direct_absorption_at_10_per_μm_eV": 1.39, "direct_absorption_at_589_nm_per_μm": 17, "efficiency_of_an_ideal_solar_cell_0.5_μm_thick_by_direct_absorption_percent": 30.0}, "structure": {"cell": {"a": 7.095, "b": 10.357, "c": 9.008, "beta": 90.13}, "sites": [["Cs", "2a", 0, 0, 0], ["Cs", "4e", 0.4984, 0.1866, 0.6699], ["Co", "2c", 0, 0, 0.5], ["Cl", "2b", 0.5, 0, 0], ["Cl", "4e", 0.0017, 0.6753, 0.8511], ["Cl", "4e", 0.225, 0.0906, 0.3556], ["Cl", "4e", 0.2247, 0.5921, 0.1436]], "relaxed_in": "r²SCAN+U+rVV10 (U = 2.3 eV on Co)", "starting_structure": "a calculated one from the Alexandria database"}, "ground_state": {"method": "r²SCAN+U+rVV10", "program": "dft", "energy_above_hull_meV_per_atom": 85, "magnetic_order": "ferromagnetic"}, "notes_on_the_results": {"notes": ["Every transition is moved up by 0.77 eV, which makes the least direct gap 1.30 eV, as in HSE06. The band gap in HSE06 is 1.21 eV, and without phonons nothing is absorbed between the two.", "The transition across r²SCAN+U+rVV10's least direct gap, at the zone-boundary point k = (0.5, 0.5, −0.5), is weak: its Kane energy 2|p|²/m is 0.12 eV, as a mean over polarisations. Several states lie at each end, and the Kane energy is summed over those at one end. The first transition at that point whose mean Kane energy is 1 eV or more lies 0.94 eV higher. But absorption is strong just above that gap, so the transition across the least direct gap doesn't describe the edge.", "Some polarisation reaches 1 per μm at 1.30 eV, and at 1.38 eV all of them do, a spread of 0.08 eV. The first polarisation lies along c and the last along b, 90° apart.", "Up to 8 eV, the mean ε₂, smoothed by 0.1 eV, has 6 peaks, of which the lowest in energy and the most prominent are 3.7 at 1.5 eV, 4.9 at 2.2 eV, 4.5 at 4.4 eV and 2.5 at 6.0 eV.", "Light of 589 nm lies above the direct gap, so the index there is the real part of a complex one, which we haven't tested and which can change fast with the wavelength. The mean index doesn't rise from 656 nm to 486, where it is 2.17 and 1.32, so it has no Abbe number.", "Sunlight (AM1.5G) offers 39.3 mA/cm² above the band gap of 1.21 eV, of which a film 500 nm thick on a mirror, with no reflection at its front, absorbs 35.6 by direct transitions. With only the radiative loss of a perfect absorber with that gap, a film's efficiency would be 30.0%. That is as uncertain as the absorption near the edge.", "The shift exceeds the gap that it corrects, so the strength of the absorption near the edge is uncertain. Where that absorption is strong, the index is uncertain too, even at long wavelengths. In a magnet one shift for all transitions is crude, and those within an ion's own shell, which colour many such crystals, are missing.", "The remaining notes are on the crystal's structure and ground state.", "The crystal's structure is within 0.1 Å of space group Pbam.", "The crystal's relaxation began in space group P4/mbm with 22 atoms in the primitive cell, and didn't keep that symmetry."]}, "run_times": {"this_property": ["HSE06 single point with band energies (22 atoms, 12 k-points, bands at 7 k-points, spin-polarised): 11 min on 32 vCPUs (Intel Xeon).", "r²SCAN+U+rVV10 single point with independent-particle optics (22 atoms, 64 k-points, 220 bands, k·p interpolation between the k-points, spin-polarised): 4.8 min on 16 vCPUs (Intel Xeon).", "r²SCAN+U+rVV10 single point with independent-particle optics (22 atoms, 64 k-points, 1 k-point for the optics, 45 empty bands, spin-polarised): 2.4 min on 16 vCPUs (Intel Xeon).", "Together these used 7.6 vCPU-hours."]}}